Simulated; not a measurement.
{"formula": "ScCoZn", "space_group": "Pnma", "property": "orbital make-up of the electronic states", "method": {"name": "r²SCAN, with Löwdin's projections of the states", "program": "our DFT code", "known_error": "In our tests on 61 crystals, our DFT code and VASP agreed within 0.05 eV on a centre and 1 point on a share nine times in ten, but another choice of orbitals often changes a share by 10 to 60% of itself, and typically moves a centre by 0.1 eV, or by 0.3 for an early metal's d and 0.7 for a metal's p."}, "notes": ["Our DFT code projects the states on free atoms' orbitals, made orthogonal by Löwdin's method, and our own script averages over energy, so counts and shares are approximate.", "A shell's centre is the mean energy of the middle 80% of its filled states, over all its element's atoms, and its marks are the means around their 10% and 90% points. Its count includes its share of the bonds, so a formally empty shell has one too.", "In our tests against measurement (in arXiv:1505.05245 and arXiv:2007.11150), r²SCAN put the d states of Zn and Cd 1.6 to 3.2 eV too high.", "Energies are from the Fermi level, and states are counted down to −12 eV, or −17 for Sc 3d and Zn 3d. A shell may have gaps between its marks, so its centre is a mean and needn't be a level. Weight in a distant band can pull a mark far out, and the centre too.", "Densities of states are of both spins, and are converged to about 5%, except beside narrow peaks and in dips. Those at the Fermi level are averaged over about 0.1 eV, so beside a steep edge they take in its tail.", "The rest of the states lies in shells that aren't named, such as most elements' outer s, or in no orbital, as between the atoms. Most metals' empty p shells aren't projected on, so their neighbours' counts and shares take in part of that weight.", "The d shell of Sc is wide enough to take in part of the neighbours' states, so its weight in the filled states and at the Fermi level can be too high.", "The remaining notes are on the crystal's structure and ground state.", "r²SCAN puts the magnetic metals Cr, Fe and Co too low in energy beside many of their compounds, so one that has been made can seem unstable, most of all where that element is among its competing phases.", "r²SCAN can give a metal moments that are too large, or that the real one lacks, and can choose the wrong order."], "structure": {"cell": {"a": 6.532, "b": 3.59, "c": 7.905}, "sites": [["Sc", "4c", 0.0428, 0.25, 0.1757], ["Co", "4c", 0.2519, 0.25, 0.8676], ["Zn", "4c", 0.1343, 0.25, 0.5609]], "relaxed_in": "r²SCAN", "starting_structure": "a calculated one from the Alexandria database"}, "values": {"filled_shells": {"Sc 3d": {"electrons_per_atom": 2.0, "centre_eV": -1.86, "lower_mark_eV": -4.5, "upper_mark_eV": -0.4}, "Co 3d": {"electrons_per_atom": 8.0, "centre_eV": -1.9, "lower_mark_eV": -3.1, "upper_mark_eV": -0.8}, "Zn 3d": {"electrons_per_atom": 9.9, "centre_eV": -7.3, "lower_mark_eV": -7.6, "upper_mark_eV": -7.0}}, "states_at_the_fermi_level_per_eV_per_atom": 0.53, "mean_states_per_eV_per_atom_in_ranges_from_the_fermi_level": {"−1.5 to 0 eV": 0.99, "−0.3 to 0 eV": 0.58, "0 to 0.3 eV": 0.49, "0 to 1.5 eV": 0.74}, "shares_at_the_fermi_level_percent": {"Co 3d": 36, "Sc 3d": 34, "Zn 3d": 1, "the rest": 30}, "states_at_the_fermi_level_per_eV_per_atom_of_its_element": {"Sc 3d": 0.54, "Co 3d": 0.57, "Zn 3d": 0.011}}, "ground_state": {"method": "r²SCAN", "program": "our DFT code", "energy_above_hull_meV_per_atom": 121, "magnetic_order": "antiferromagnetic"}, "notes_on_the_results": {"notes": ["Within 1.5 eV of the Fermi level the density of states, per eV and atom and averaged over about 0.1 eV, is highest (1.60) at −1.10 eV. Within 1.5 eV of the Fermi level it is lowest (0.49) at +0.15 eV."]}, "run_times": {"this_property": ["Our DFT code, r²SCAN single point with density of states (12 atoms, 300 k-points, 1,620-point k-mesh for the density of states, spin-polarised): 2.3 min on 16 vCPUs (AMD EPYC)."]}}